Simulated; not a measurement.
{"formula": "Li6NBr2Cl", "space_group": "I4/m", "property": "Bader charges", "method": {"name": "r²SCAN, with Bader's analysis of the density", "program": "our DFT code", "known_error": "In our tests on over 100 crystals, our DFT code's and VASP's mean charges of an element differed by 0.01 e in the median, and by about 0.3 e at most, in perchlorates, where our DFT code's match a calculation with all the electrons."}, "notes": ["A Bader charge is not an oxidation state: in a salt it's usually smaller, and in an alloy it also counts how the atoms share the space.", "Our own script averages the atoms' charges, and gives any maximum of the density on a bond between two like atoms of a non-metal or metalloid to those atoms.", "The remaining notes are on the crystal's structure and ground state.", "The gap in r²SCAN is typically 20 to 30% too narrow, by our tests."], "structure": {"cell": {"a": 6.167, "c": 8.728}, "sites": [["Li", "4e", 0, 0, 0.2178], ["Li", "8h", 0.1407, 0.2763, 0], ["N", "2a", 0, 0, 0], ["Br", "4d", 0, 0.5, 0.25], ["Cl", "2b", 0, 0, 0.5]], "relaxed_in": "r²SCAN", "starting_structure": "a calculated one, made by putting other elements into a structure from the Materials Project or the Crystallography Open Database and relaxing it with the learned potential PET-OMat"}, "values": {"mean_charges_e": {"Li": 0.89, "N": -2.47, "Br": -0.96, "Cl": -0.95}, "mean_basin_volumes_Å3": {"Li": 3.8, "N": 28.1, "Br": 40.8, "Cl": 33.4}}, "ground_state": {"method": "r²SCAN", "program": "our DFT code", "energy_above_hull_meV_per_atom": 27, "magnetic_order": "none"}, "run_times": {"this_property": ["Our DFT code, r²SCAN single point with Bader charges (10 atoms, 6×6×6 k-mesh): 12 s on 4 vCPUs (Intel Xeon)."]}}